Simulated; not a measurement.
{"formula": "C28H20N2", "space_group": "P-1", "property": "relaxed structure and formation energy", "method": {"name": "r²SCAN+rVV10", "program": "dft", "known_error": "On molecular and organic crystals with hydrogen in our tests, none with a Hubbard U, it put 14 formation energies 0.1 eV per atom below their measured enthalpies, and made volumes 5% too small, on average. Its competing phases and elements may have used any of our builds. Put on one zero, their energies agreed within 0.13 meV per atom in nine of ten, but about one magnetic run in fifty ended in another state."}, "notes": ["The hull is built from a list of measured and predicted phases of these elements, in the same method. Most of those were relaxed by a learned potential and then loosely by DFT, which in a few left the potential's cell as it was.", "The formation energy leaves out zero-point energy, which matters with so much hydrogen.", "The cohesive energy is relative to free atoms, and not to free molecules.", "An organic compound can lie far above the hull and still keep, since its bonds change only over high barriers.", "The groups are judged by their atoms' distances, and leave out bonds to metals.", "A label such as C1 counts that element's sites, in the structure's order.", "The formation energy is relative to graphite, H₂ molecules and N₂ molecules.", "Our list of phases has no other structure of this formula, so none was compared."], "caution": "Some of these results are doubtful; see the notes after them.", "structure": {"cell": {"a": 6.746, "b": 8.821, "c": 9.249, "alpha": 67.18, "beta": 68.7, "gamma": 75.74}, "sites": [["C", "2i", 0.0302, 0.0559, 0.263], ["C", "2i", 0.0402, 0.6671, 0.9246], ["C", "2i", 0.0688, 0.838, 0.8509], ["C", "2i", 0.0957, 0.394, 0.1245], ["C", "2i", 0.1335, 0.562, 0.0494], ["C", "2i", 0.169, 0.1146, 0.3074], ["C", "2i", 0.1994, 0.2782, 0.2406], ["C", "2i", 0.2432, 0.6176, 0.2519], ["C", "2i", 0.2679, 0.6303, 0.0968], ["C", "2i", 0.3222, 0.6685, 0.4681], ["C", "2i", 0.3096, 0.2063, 0.7382], ["C", "2i", 0.3768, 0.6808, 0.3033], ["C", "2i", 0.4564, 0.7195, 0.5193], ["C", "2i", 0.4344, 0.2505, 0.8023], ["H", "2i", 0.0011, 0.9272, 0.3199], ["H", "2i", 0.112, 0.5552, 0.3507], ["H", "2i", 0.1711, 0.8848, 0.887], ["H", "2i", 0.1782, 0.6166, 0.5567], ["H", "2i", 0.1587, 0.1592, 0.8184], ["H", "2i", 0.251, 0.0306, 0.3953], ["H", "2i", 0.3048, 0.3209, 0.277], ["H", "2i", 0.3918, 0.7006, -0.0028], ["H", "2i", 0.3811, 0.235, 0.932], ["H", "2i", 0.414, 0.7092, 0.6475], ["N", "2i", 0.3595, 0.2206, 0.5798]], "relaxed_in": "r²SCAN+rVV10", "before_relaxation": {"source": "a measured one from the Crystallography Open Database", "space_group": "P-1", "cell": {"a": 6.85, "b": 9.23, "c": 9.341, "alpha": 65.88, "beta": 69.95, "gamma": 77.39}, "sites": [["C", "2i", 0.0343, 0.0678, 0.2537], ["C", "2i", 0.0355, 0.6629, 0.9301], ["C", "2i", 0.0628, 0.8295, 0.8585], ["C", "2i", 0.0982, 0.3946, 0.1211], ["C", "2i", 0.131, 0.5575, 0.0516], ["C", "2i", 0.1703, 0.123, 0.301], ["C", "2i", 0.1992, 0.2803, 0.2379], ["C", "2i", 0.2336, 0.6235, 0.2481], ["C", "2i", 0.2675, 0.621, 0.1022], ["C", "2i", 0.3155, 0.6711, 0.4631], ["C", "2i", 0.3268, 0.2044, 0.7374], ["C", "2i", 0.3681, 0.6827, 0.3018], ["C", "2i", 0.4462, 0.7217, 0.5135], ["C", "2i", 0.4475, 0.25, 0.8008], ["H", "2i", 0.0115, 0.9604, 0.3], ["H", "2i", 0.1113, 0.5835, 0.326], ["H", "2i", 0.1495, 0.8683, 0.8899], ["H", "2i", 0.1921, 0.6292, 0.537], ["H", "2i", 0.2027, 0.1614, 0.8082], ["H", "2i", 0.2401, 0.0514, 0.3755], ["H", "2i", 0.2876, 0.3148, 0.2718], ["H", "2i", 0.388, 0.6627, 0.0231], ["H", "2i", 0.4058, 0.2357, 0.9111], ["H", "2i", 0.4063, 0.7125, 0.6224], ["N", "2i", 0.3747, 0.2175, 0.5825]]}}, "values": {"formation_energy_eV_per_atom": 0.05, "energy_above_hull_meV_per_atom": 199, "cohesive_energy_eV_per_atom": 5.39, "band_gap_eV": 1.72, "gap_is_direct": false, "least_direct_gap_eV": 1.77, "density_g_per_cm3": 1.36, "volume_Å3_per_atom": 9.38, "magnetic_order": "none", "covalent_groups_of_non_metals_per_formula_unit": {"C28H20N2": 1}, "dimensions_of_bonding": 0, "is_polar": false, "nearest_neighbours_Å": {"C–H": 1.08, "C–C": 1.34, "C–N": 1.34}, "neighbours": {"C1, C3, C6, C7, C8, C9, C10 and C14": "1 H at 1.08 to 1.09 Å and 2 C at 1.34 to 1.46 Å (C–C–C 119 to 126°)", "C2, C4, C5 and C12": "3 C at 1.40 to 1.46 Å", "C11 and C13": "1 H at 1.09 Å, 1 N at 1.34 Å and 1 C at 1.38 to 1.39 Å (N–C–C 124°)", "H1, H2, H3, H4, H5, H6, H7, H8, H9 and H10": "1 C at 1.08 to 1.09 Å", "N": "2 C at 1.34 Å (116° apart)"}, "lowest_mixture_of_other_formulas": [{"formula": "C", "share_of_atoms": 0.49}, {"formula": "CH4", "space_group": "I-43m", "share_of_atoms": 0.35, "formation_energy_eV_per_atom": -0.258, "structure_is_from": "the Materials Project"}, {"formula": "NH3", "space_group": "P2_13", "share_of_atoms": 0.16, "formation_energy_eV_per_atom": -0.365, "structure_is_from": "the Materials Project"}], "energy_above_that_mixture_meV_per_atom": 199}, "measured": ["Measured at an unlisted temperature: a = 6.850 Å, b = 9.230 Å, c = 9.341 Å, α = 65.88°, β = 69.95° and γ = 77.39° (Journal of Materials Chemistry C, 2012; COD 7233556). The relaxed volume is 7.0% smaller. In the measured cell, the relaxed fractional coordinates put every atom but H within 0.12 Å of its measured place, and every H within 0.34 Å. A measured place of H is often rough, above all where it was found with X-rays, which hardly see H and put it too near the atom that it is bonded to."], "notes_on_the_results": {"notes": ["DFT reaches this structure both by itself and after a learned potential has taken the relaxation's first steps. No distortion of lower symmetry was looked for, except any that an order of spins or orbitals brings, so the crystal may be unstable against one.", "Its volume ends 7% smaller than in the measured structure from which it began. The calculation leaves out thermal and zero-point expansion.", "The strongest bonds, judged by their lengths, form separate C₂₈H₂₀N₂ groups, and the shortest contact between those is H–H at 2.17 Å. Between atoms other than H it is C–C at 3.33 Å.", "No moments survive from a start with parallel spins.", "The band gap is indirect, from the zone-boundary point k = (0.5, 0.5, 0) to the zone-boundary point k = (0.5, 0, 0.5). The least direct gap lies at the zone-boundary point k = (0.5, 0.5, 0). Here k is in the reciprocal axes of the conventional cell.", "In our tests on crystals of molecules, so narrow a gap in r²SCAN+rVV10 was typically 25 to 40% narrower than HSE06's, which may itself be too narrow."]}, "run_times": {"relaxation_and_ground_state": ["The learned potential PET-MAD, first guess at the structure, which DFT may not use (50 atoms): 45 s on 4 vCPUs (AMD EPYC).", "r²SCAN+rVV10 single point, 2 runs (50 atoms, spin-polarised): 12 s (24 k-points) and 13 s (18 k-points) on 16 vCPUs (AMD EPYC).", "r²SCAN+rVV10 relaxation, 4 runs (50 atoms): from 15 s (12 k-points, 11 steps) to 37 s (96 k-points, 2 steps) on 16 vCPUs (AMD EPYC), summing to 1.7 min.", "r²SCAN+rVV10 single point with band energies, 2 runs (50 atoms, 24 k-points): 14 s (bands at 44 k-points) and 20 s (bands at 94 k-points) on 16 vCPUs (AMD EPYC).", "Together these used 46 vCPU-minutes."]}}